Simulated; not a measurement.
{"material": "amorphous Al₇₈Si₂₂ oxynitride with 50% N", "nominal_atomic_percent": {"Al": 34.09, "N": 28.15, "O": 28.15, "Si": 9.62}, "how_its_cells_were_made": "The learned potential PET-MAD-S 1.6 cooled 6 melts of about 102 atoms (starting temperature 3800 to 4300 K) at 83 to 94 K/ps, with its pressure corrected to DFT's, to 45% of their starting temperature, and then to 300 K in a few ps. VASP, in r²SCAN+rVV10 without spin, then relaxed each glass's atoms and volume at 0 K. Springs kept the hot anions from pairing. So fast a quench leaves more disorder than a real glass has, and the composition may really crystallise or unmix.", "cell": "Number 6 of 6. One cell's values scatter about the glass's.", "atoms_in_the_cell": {"Al": 35, "N": 29, "O": 29, "Si": 10}, "structure": {"method": "A learned potential's quench, last relaxed in r²SCAN+rVV10 by our DFT code.", "cubic_cell_side_angstrom": 10.488, "positions_angstrom": {"Al": [[2.58, 2.69, 4.9], [9.52, 7.58, 0.65], [2.26, 5.48, 5.1], [2.07, 7.72, 0.54], [6.13, 6.97, 7.43], [0.73, 0.52, 5.21], [1.7, 9.79, 8.49], [7.17, 8.81, 9.89], [5.53, 7.75, 1.47], [4.23, 2.08, 1.98], [5.72, 3.9, 3.06], [9.67, 9.38, 8.33], [4.38, 9.2, 9.1], [10.11, 3.45, 5.25], [8.53, 4.93, 7.61], [1.35, 8.07, 6.08], [7.24, 6.25, 5.02], [3.37, 1.77, 7.89], [5.36, 1.13, 4.94], [7.09, 0.19, 7.71], [8.09, 9.23, 2.54], [9.45, 1.13, 3.48], [3.37, 9.95, 1.15], [5.43, 4.07, 8.53], [2.4, 4.19, 9.49], [3.22, 7.25, 2.79], [10.48, 6.2, 3.79], [7.17, 2.01, 2.05], [3.58, 6.18, 7.88], [5.67, 1.25, 9.89], [0.68, 9.0, 3.02], [7.21, 5.82, 10.16], [4.38, 5.23, 0.68], [8.59, 5.05, 2.36], [10.3, 4.91, 0.39]], "N": [[8.67, 5.89, 0.69], [1.87, 9.78, 5.82], [8.76, 3.55, 6.45], [5.65, 1.96, 3.27], [7.29, 4.32, 9.01], [5.13, 5.38, 7.18], [0.67, 8.2, 7.85], [8.27, 9.42, 7.13], [0.6, 6.86, 10.4], [0.63, 0.42, 3.3], [6.1, 10.09, 9.08], [3.48, 4.19, 5.36], [4.95, 7.77, 3.18], [7.09, 2.02, 0.23], [3.66, 1.54, 5.89], [0.24, 0.37, 8.79], [9.67, 8.42, 2.23], [7.3, 9.11, 4.24], [4.39, 3.89, 1.84], [1.95, 2.94, 3.08], [3.41, 10.36, 7.93], [2.24, 8.69, 2.11], [2.12, 5.86, 3.31], [4.77, 9.83, 5.22], [4.07, 4.88, 9.43], [7.03, 0.93, 5.91], [1.99, 2.55, 8.85], [10.41, 4.92, 2.34], [9.78, 3.1, 9.92]], "O": [[5.92, 6.12, 0.85], [8.93, 8.73, 9.82], [9.82, 5.76, 8.37], [2.5, 9.16, 9.99], [2.61, 6.81, 6.22], [6.01, 3.16, 6.26], [5.96, 7.43, 5.65], [9.32, 2.76, 3.86], [3.06, 0.76, 2.42], [3.42, 6.66, 1.06], [4.48, 7.71, 8.15], [0.49, 7.8, 4.53], [4.67, 8.89, 0.43], [1.66, 4.39, 0.64], [7.69, 6.17, 6.71], [8.19, 0.58, 2.44], [8.55, 6.04, 3.88], [1.07, 1.45, 0.76], [4.35, 0.99, 0.51], [0.95, 2.24, 5.59], [4.96, 2.32, 8.59], [5.99, 4.98, 4.49], [9.45, 0.18, 5.06], [7.36, 3.81, 2.37], [6.85, 7.22, 9.09], [0.48, 5.03, 5.18], [7.7, 1.87, 8.16], [1.91, 5.7, 8.45], [7.07, 8.62, 1.2]], "Si": [[3.44, 10.32, 6.15], [8.09, 2.84, 9.63], [0.58, 6.69, 8.7], [0.58, 1.85, 9.62], [1.55, 1.45, 2.31], [5.05, 4.46, 5.8], [8.03, 9.97, 5.54], [1.59, 4.48, 2.37], [7.5, 2.49, 6.55], [5.64, 8.58, 4.5]]}}, "density": {"method": "The volume that VASP's r²SCAN+rVV10 gave after the learned potential's quench.", "known_error": "It was 4% from the measured density (root mean square) in 45 oxide glasses and dense films.", "g_per_cm3": 3.02}, "thermal_conductivity": {"method": "Calculated by the harmonic theory of Allen and Feldman, in r²SCAN+rVV10 without spin, by our plane-wave PAW DFT code. That relaxed the cell's atoms again at its volume, to 0.003 eV/Å, and found its force constants by perturbation theory, at 500 eV and Γ. They were interpolated to 4×4×4 wavevectors, with the long-ranged forces of the Born charges. A mode's diffusivity sums its couplings to the others by the heat flux, and we gave that sum's delta function a Gaussian's standard deviation of 1.6 meV, which is four spacings of the lower half of the modes. The modes have Bose–Einstein statistics, and the structure is frozen at every temperature. Anharmonicity, the long free paths of sound waves, any electrons' heat and a film's interfaces are left out.", "known_error": "It usually reads low, and it failed its check on films. For about 55 bulk oxide glasses at room temperature, it gave a median 0.8 of the measured value, and 0.65 to 1.1 for eight in ten. About a quarter of those were measured as diffusivities, which we multiplied by our own heat capacities. For 19 oxide and nitride films the median was 0.8 too, but that range was 0.5 to 1.6, and it predicted the changes between one laboratory's films no better than assuming none. In–Zn and In–Ga–Zn oxides read 0.45 to 0.75, and no oxide of Hf or Zr could be checked. Other temperatures are nearly unchecked, and the cold values can be much lower still, as Si₃N₄'s was at 100 K.", "cautions": ["Some of these results are doubtful; see the notes after them."], "at_300_k_w_per_m_k": 1.53, "along_x_y_and_z_at_300_k_w_per_m_k": [1.64, 1.54, 1.41], "by_temperature_w_per_m_k": {"100 K": 0.574, "150 K": 0.924, "200 K": 1.19, "250 K": 1.38, "300 K": 1.53, "400 K": 1.71, "500 K": 1.82, "600 K": 1.89}, "notes_on_the_results": {"cautions": ["In this cell, halving or doubling the Gaussian changes the value at 100 K by 14%."]}}, "dielectric_response": {"method": "Perturbation theory in r²SCAN+rVV10 by our DFT code, on a shifted 2×2×2 mesh, with the ions' part from the harmonic modes at Γ. One soft mode can dominate that part in a cell.", "known_error": "These weren't themselves checked against measurements. In 356 oxide cells both constants were a median 2% above those of a method in VASP, whose static constant erred by about 25% against measured oxides. That one was 1.6 to 1.8 times too high for five of nine films with much La or Zr, and only 0.4 to 0.6 of the four highest measured constants, those of Nb₂O₅, SrTa₂O₆, LaLuO₃ and a bismuth borate.", "electronic_dielectric_constant": 3.44, "static_dielectric_constant": 8.66, "mean_born_charges_e": {"Al": 2.69, "N": -2.31, "O": -2.03, "Si": 3.15}}, "run_times": ["r²SCAN+rVV10 relaxation, perturbation theory with a field and Allen–Feldman sums in our DFT code (103 atoms): 343 s on 16 vCPUs (AMD EPYC)."]}